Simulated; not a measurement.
{"material": "amorphous Si₈₂Al₁₈ oxide", "family": "silicate glasses and oxynitrides", "design": {"base": "Si", "second": "Al", "second_percent": 18, "third": null, "third_percent": 0, "fourth": null, "fourth_percent": 0, "nitrogen": 0}, "nominal_atomic_percent": {"Al": 6.19, "O": 65.64, "Si": 28.18}, "method": "One cell of this glass, which learned potentials quenched from the melt and DFT then relaxed. One cell's values scatter about the glass's. Springs kept the hot anions from pairing. So fast a quench leaves more disorder than a real glass has, and the composition may really crystallise or unmix. VASP then calculated the cells in r²SCAN+rVV10 at one k-point, without spin. A cell counts as relaxed if no force is over 0.15 eV/Å. A learned potential proposes how the ions follow a strain or a field, and directions in which it slides are pinned. That can leave one cell's modulus a fifth too high. The moduli are Voigt's averages, an upper bound. Neighbours are counted within 1.32 times the cation's usual distance to its three nearest anions, and their means are over the cations. The mean bond length averages each kind of bond's median. The formation energy is from the elements' crystals and molecules, whose runs had their own cutoff and k-meshes, with no correction. The electrons' responses are plain r²SCAN's. The spectrum is of independent electrons on a finer mesh, with the empty bands raised by HSE06's shift. Tauc's line is fitted where α is 30,000 to 200,000 per cm, and no gap is given where it ends well below the cells' lowest transitions. The index is at 633 nm, from ε∞ in a finite field, with that spectrum's dispersion.", "check_against_measurements": {"summary": "Against measurements on dense films and bulk glasses of oxides and oxynitrides, this method's mean error, and its root-mean-square error in a change, were: density 1% low and 5% (45 cases); Young's modulus 18% low and 21% (29 cases); index 1% high and 3% (34 cases); dielectric constant κ 3% low and 37% (76 cases); Tauc gap 13% low and 23% (31 cases, and 1 with no value). Over amorphous materials of all sorts, they were 1% high and 2% for 50 bond lengths, and 1% high and 13% for 53 coordination numbers. No formation energy or thermal conductivity was compared.", "properties": {"density": {"bar": "met", "least_change_taken_as_resolved": "12%"}, "Young's modulus": {"bar": "missed, with an error in a change of 21% (23% among films), against a bar of 11% and 64% for predicting no change", "least_change_taken_as_resolved": "26%"}, "refractive index": {"bar": "missed, with an error in a change of 4.1% among films, against a bar of 3.5% and 19% for predicting no change", "least_change_taken_as_resolved": "7%"}, "dielectric constant κ": {"bar": "missed, with an error in a change of 37% (45% among films), against a bar of 15% and 90% for predicting no change", "least_change_taken_as_resolved": "57%"}, "Tauc gap": {"bar": "missed, with an error in a change of 23%, against a bar of 9% and 39% for predicting no change", "least_change_taken_as_resolved": "26%"}, "mean bond length": {"bar": "missed, with an error in a change of 2.7% among films, against a bar of 2% and 22% for predicting no change", "least_change_taken_as_resolved": "4%"}, "mean coordination number": {"bar": "missed, with an error in a change of 13% (15% among films), against a bar of 10% and 69% for predicting no change", "least_change_taken_as_resolved": "17%"}}}, "atoms_in_the_cell": {"Al": 6, "O": 65, "Si": 28}, "density_g_per_cm3": 2.289, "youngs_modulus_gpa": 70.406, "mean_coordination": 4.029, "mean_bond_length_angstrom": 1.641, "formation_energy_ev_per_atom": -2.994, "bulk_modulus_gpa": 44.644, "shear_modulus_gpa": 28.455, "failures": [], "structure_from_the_learned_potential": {"cubic_cell_side_angstrom": 11.299, "positions_angstrom": {"Al": [[2.971, 2.586, 3.866], [10.205, 3.389, 2.377], [2.732, 7.985, 2.77], [1.966, 8.987, 11.143], [0.952, 8.643, 8.441], [7.326, 9.54, 4.522]], "O": [[1.672, 7.972, 9.813], [2.064, 9.212, 7.241], [9.443, 5.278, 7.865], [10.638, 0.926, 8.134], [1.824, 6.538, 3.09], [10.928, 2.603, 1.005], [5.828, 8.894, 7.834], [0.407, 5.109, 9.346], [4.207, 0.532, 1.332], [4.413, 1.235, 3.857], [5.49, 3.902, 10.304], [8.773, 10.996, 9.539], [11.244, 7.169, 7.716], [3.921, 1.72, 10.355], [0.153, 0.209, 2.14], [3.247, 2.821, 5.747], [5.518, 4.02, 6.058], [1.816, 4.245, 4.514], [6.315, 4.663, 1.368], [0.309, 6.122, 5.239], [11.174, 8.746, 5.617], [10.322, 2.177, 3.639], [9.25, 7.033, 5.993], [7.838, 8.471, 9.801], [6.129, 10.743, 4.634], [8.347, 7.526, 0.871], [5.847, 8.385, 1.039], [0.632, 2.581, 6.359], [4.676, 6.955, 6.29], [7.798, 10.079, 0.566], [11.047, 4.822, 2.932], [4.524, 8.542, 10.046], [7.518, 8.897, 2.971], [6.272, 2.041, 1.806], [8.836, 9.907, 5.228], [5.371, 1.37, 6.258], [8.574, 3.564, 1.883], [3.647, 10.769, 5.73], [1.912, 0.557, 7.418], [4.009, 10.63, 8.336], [4.771, 6.234, 11.272], [1.997, 4.596, 7.328], [7.931, 4.813, 5.683], [1.158, 2.616, 8.876], [9.762, 6.722, 10.021], [4.382, 2.926, 8.143], [1.633, 1.567, 3.817], [1.809, 9.444, 2.995], [5.877, 5.853, 4.214], [4.205, 7.901, 3.7], [10.458, 9.335, 3.15], [11.021, 9.762, 8.891], [0.492, 9.24, 0.756], [7.26, 5.886, 10.44], [6.219, 10.561, 9.782], [6.459, 8.144, 5.346], [1.866, 1.44, 0.561], [6.737, 3.483, 3.769], [3.819, 3.04, 2.421], [3.189, 8.117, 0.98], [2.921, 4.218, 9.835], [2.78, 10.524, 10.836], [10.976, 0.422, 10.734], [7.119, 6.594, 7.452], [11.133, 11.22, 4.797]], "Si": [[2.876, 10.571, 7.162], [4.703, 2.77, 6.614], [1.622, 4.162, 8.892], [8.302, 7.127, 10.607], [4.911, 0.279, 5.129], [4.76, 1.721, 2.255], [0.865, 5.506, 3.807], [7.042, 3.45, 2.165], [10.373, 11.134, 9.337], [0.432, 9.772, 2.241], [0.288, 1.222, 0.678], [5.988, 5.173, 11.181], [10.535, 6.045, 8.805], [7.691, 10.053, 10.246], [5.082, 9.686, 9.05], [1.8, 3.65, 6.048], [7.395, 8.742, 1.425], [6.025, 7.647, 6.912], [0.137, 1.073, 3.711], [3.187, 0.665, 0.063], [6.53, 4.548, 4.919], [8.413, 5.888, 6.765], [10.843, 7.261, 6.057], [10.33, 9.815, 4.712], [5.149, 7.194, 4.717], [4.177, 3.172, 9.729], [4.614, 7.819, 0.192], [0.721, 1.596, 7.687]]}}, "structure_relaxed_by_dft": {"cubic_cell_side_angstrom": 11.299, "positions_angstrom": {"Al": [[2.969, 2.612, 3.863], [10.207, 3.401, 2.371], [2.738, 8.0, 2.775], [1.968, 8.984, 11.141], [0.967, 8.632, 8.443], [7.329, 9.536, 4.532]], "O": [[1.684, 7.958, 9.815], [2.064, 9.207, 7.234], [9.449, 5.276, 7.86], [10.638, 0.916, 8.129], [1.828, 6.558, 3.109], [10.926, 2.603, 1.004], [5.823, 8.895, 7.841], [0.404, 5.104, 9.348], [4.193, 0.53, 1.337], [4.417, 1.243, 3.858], [5.486, 3.899, 10.306], [8.78, 10.972, 9.541], [11.247, 7.171, 7.717], [3.926, 1.709, 10.349], [0.16, 0.214, 2.133], [3.25, 2.826, 5.739], [5.52, 4.025, 6.057], [1.822, 4.249, 4.513], [6.309, 4.665, 1.373], [0.303, 6.116, 5.247], [11.178, 8.75, 5.609], [10.329, 2.188, 3.631], [9.247, 7.048, 6.0], [7.826, 8.464, 9.812], [6.133, 10.74, 4.632], [8.344, 7.511, 0.881], [5.844, 8.387, 1.045], [0.63, 2.578, 6.349], [4.673, 6.955, 6.292], [7.807, 10.064, 0.579], [11.056, 4.827, 2.927], [4.521, 8.547, 10.054], [7.513, 8.875, 2.987], [6.269, 2.041, 1.803], [8.841, 9.921, 5.228], [5.371, 1.371, 6.257], [8.574, 3.573, 1.892], [3.653, 10.766, 5.727], [1.914, 0.559, 7.401], [4.002, 10.633, 8.338], [4.769, 6.238, 11.278], [1.994, 4.596, 7.33], [7.935, 4.82, 5.678], [1.158, 2.61, 8.868], [9.76, 6.727, 10.019], [4.369, 2.932, 8.139], [1.643, 1.577, 3.798], [1.811, 9.458, 3.003], [5.88, 5.86, 4.213], [4.213, 7.913, 3.7], [10.458, 9.345, 3.144], [11.04, 9.754, 8.889], [0.498, 9.24, 0.755], [7.257, 5.878, 10.44], [6.216, 10.561, 9.794], [6.463, 8.149, 5.362], [1.864, 1.443, 0.545], [6.728, 3.482, 3.768], [3.819, 3.047, 2.413], [3.187, 8.126, 0.989], [2.915, 4.206, 9.848], [2.775, 10.52, 10.834], [10.979, 0.412, 10.732], [7.119, 6.592, 7.461], [11.145, 11.228, 4.788]], "Si": [[2.876, 10.569, 7.156], [4.705, 2.774, 6.613], [1.622, 4.157, 8.896], [8.298, 7.118, 10.612], [4.916, 0.281, 5.126], [4.756, 1.722, 2.256], [0.868, 5.512, 3.812], [7.039, 3.45, 2.165], [10.379, 11.123, 9.334], [0.436, 9.778, 2.238], [0.287, 1.224, 0.671], [5.981, 5.17, 11.183], [10.537, 6.046, 8.805], [7.687, 10.047, 10.256], [5.077, 9.69, 9.055], [1.801, 3.649, 6.048], [7.394, 8.728, 1.438], [6.02, 7.643, 6.926], [0.146, 1.084, 3.701], [3.186, 0.662, 0.059], [6.533, 4.55, 4.916], [8.415, 5.891, 6.766], [10.842, 7.267, 6.06], [10.336, 9.824, 4.71], [5.155, 7.202, 4.719], [4.177, 3.166, 9.729], [4.61, 7.821, 0.199], [0.718, 1.591, 7.677]]}}, "run_times": ["melt and quench on the learned potential PET-MAD-S 1.6 (99 atoms): 7,463 s on 4 vCPUs (AMD EPYC).", "r²SCAN+rVV10 relaxation in VASP, 6 runs (99 atoms): 255 to 604 s each on 16 vCPUs (AMD EPYC, Intel Xeon).", "r²SCAN response to a field in VASP, 4 runs (99 atoms): 902 to 1,587 s each on 16 vCPUs (AMD EPYC).", "r²SCAN+rVV10 force constants in VASP, 4 runs (99 atoms): 397 to 621 s each on 16 vCPUs (AMD EPYC).", "r²SCAN+rVV10 elastic constants in VASP, 6 runs (99 atoms): 666 to 1,236 s each on 16 vCPUs (AMD EPYC).", "HSE06 levels in VASP, 4 runs (99 atoms): 108 to 147 s each on 16 vCPUs (AMD EPYC).", "r²SCAN optical spectrum in VASP, 4 runs (99 atoms): 377 to 666 s each on 16 vCPUs (AMD EPYC, Intel Xeon).", "melt and quench on the learned potential PET-MAD-S 1.6 (with VASP's single points, to correct its pressure), 5 runs (99 atoms): 5,056 to 5,465 s each on 4 vCPUs (AMD EPYC).", "r²SCAN response to a field in VASP (again, by damped steps, as the Born charges had missed their sum rule), 2 runs (99 atoms): 1,373 to 1,541 s each on 16 vCPUs (AMD EPYC)."]}